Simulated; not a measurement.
{"formula": "C2H6NI2", "space_group": "P-1", "property": "band gap under pressure", "method": {"name": "r²SCAN+rVV10, from cells of slightly less and more volume with the shape and atoms relaxed, at 0 K", "program": "dft", "known_error": "In our tests of r²SCAN on nine mostly stiff crystals without moments, the gap's dE/d ln V was on average 1.0 eV from the measured one and its dE/dP 7 meV per GPa, though a soft crystal's error per GPa can be many times that."}, "notes": ["Its molecules, chains or layers are only weakly bound to one another, so the modulus, and any slope per GPa, is rough.", "The slopes leave out spin–orbit coupling, which can change them.", "The remaining notes are on the crystal's structure and ground state.", "With spin–orbit coupling a gap in r²SCAN+rVV10 is usually too narrow, so it needn't be nearer the real one than the gap without."], "caution": "Some of these results are doubtful; see the notes after them.", "values": {"gap_slope_with_pressure_meV_per_GPa": -42.3, "gap_slope_with_log_volume_eV": 0.55, "least_direct_gap_slope_with_log_volume_eV": 0.82, "hydrostatic_bulk_modulus_GPa": 12.9}, "structure": {"cell": {"a": 6.517, "b": 7.391, "c": 8.082, "alpha": 63.67, "beta": 66.5, "gamma": 69.41}, "sites": [["C", "2i", 0.1076, 0.3259, 0.1357], ["C", "2i", 0.1141, 0.5344, 0.7967], ["H", "2i", 0.0044, 0.2574, 0.9573], ["H", "2i", 0.1147, 0.1686, 0.239], ["H", "2i", 0.1224, 0.5244, 0.6635], ["H", "2i", 0.256, 0.3782, 0.1155], ["H", "2i", 0.2638, 0.588, 0.7719], ["H", "2i", 0.2857, 0.2305, 0.9021], ["N", "2i", 0.1291, 0.3224, 0.9462], ["I", "2i", 0.2725, 0.755, 0.1958], ["I", "2i", 0.27, 0.0764, 0.5896]], "relaxed_in": "r²SCAN+rVV10", "starting_structure": "a measured one from the Crystallography Open Database"}, "ground_state": {"method": "r²SCAN+rVV10", "program": "dft", "energy_above_hull_meV_per_atom": 91, "band_gap_eV": 1.93, "band_gap_with_spin_orbit_eV": 1.78, "magnetic_order": "none"}, "notes_on_the_results": {"notes": ["With 2% less and more volume (steps of 0.02 in ln V), and the shape and atoms relaxed, the pressure changes by +0.28 and −0.24 GPa, which is a bulk modulus of 12.9 GPa. Each 1% of volume changes a by 0.13%, b by 0.35% and c by 0.36%, and the angles too.", "The r²SCAN+rVV10 gap changes by −11 meV when squeezed and by +10 meV when stretched, so dE/d ln V is 0.55 eV and dE/dP is −42.3 meV per GPa.", "The least direct gap changes by −17 meV when squeezed and by +16 meV when stretched, so its dE/d ln V is 0.82 eV and its dE/dP is −63.8 meV per GPa.", "A slope of under 1 eV in the volume is within the method's error, so even its sign is unsure.", "The remaining notes are on the crystal's structure and ground state.", "In our tests on crystals of molecules, so narrow a gap in r²SCAN+rVV10 was typically 25 to 40% narrower than HSE06's, which may itself be too narrow."]}, "run_times": {"this_property": ["r²SCAN+rVV10 relaxation in a fixed cell, 11 runs (22 atoms, 120 k-points): from 15 s (1 step) to 1.9 min (6 steps) on 16 vCPUs, summing to 7.1 min.", "r²SCAN+rVV10 single point with band energies, 3 runs (22 atoms, 36 k-points, bands at 84 k-points): 7 to 10 s each on 16 vCPUs (AMD EPYC), summing to 26 s.", "Together these used 2.0 vCPU-hours."]}}